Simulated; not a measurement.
{"material": "amorphous Si₇₄Ca₂₆ oxide", "family": "silicate glasses and oxynitrides", "design": {"base": "Si", "second": "Ca", "second_percent": 26, "third": null, "third_percent": 0, "fourth": null, "fourth_percent": 0, "nitrogen": 0}, "nominal_atomic_percent": {"Ca": 9.49, "O": 63.5, "Si": 27.01}, "method": "One cell of this glass, which learned potentials quenched from the melt and DFT then relaxed. One cell's values scatter about the glass's. Springs kept the hot anions from pairing. So fast a quench leaves more disorder than a real glass has, and the composition may really crystallise or unmix. VASP then calculated the cells in r²SCAN+rVV10 at one k-point, without spin. A cell counts as relaxed if no force is over 0.15 eV/Å. A learned potential proposes how the ions follow a strain or a field, and directions in which it slides are pinned. That can leave one cell's modulus a fifth too high. The moduli are Voigt's averages, an upper bound. Neighbours are counted within 1.32 times the cation's usual distance to its three nearest anions, and their means are over the cations. The mean bond length averages each kind of bond's median. The formation energy is from the elements' crystals and molecules, whose runs had their own cutoff and k-meshes, with no correction. The electrons' responses are plain r²SCAN's. The spectrum is of independent electrons on a finer mesh, with the empty bands raised by HSE06's shift. Tauc's line is fitted where α is 30,000 to 200,000 per cm, and no gap is given where it ends well below the cells' lowest transitions. The index is at 633 nm, from ε∞ in a finite field, with that spectrum's dispersion.", "check_against_measurements": {"summary": "Against measurements on dense films and bulk glasses of oxides and oxynitrides, this method's mean error, and its root-mean-square error in a change, were: density 1% low and 5% (45 cases); Young's modulus 18% low and 21% (29 cases); index 1% high and 3% (34 cases); dielectric constant κ 3% low and 37% (76 cases); Tauc gap 13% low and 23% (31 cases, and 1 with no value). Over amorphous materials of all sorts, they were 1% high and 2% for 50 bond lengths, and 1% high and 13% for 53 coordination numbers. No formation energy or thermal conductivity was compared.", "properties": {"density": {"bar": "met", "least_change_taken_as_resolved": "12%"}, "Young's modulus": {"bar": "missed, with an error in a change of 21% (23% among films), against a bar of 11% and 64% for predicting no change", "least_change_taken_as_resolved": "26%"}, "refractive index": {"bar": "missed, with an error in a change of 4.1% among films, against a bar of 3.5% and 19% for predicting no change", "least_change_taken_as_resolved": "7%"}, "dielectric constant κ": {"bar": "missed, with an error in a change of 37% (45% among films), against a bar of 15% and 90% for predicting no change", "least_change_taken_as_resolved": "45%"}, "Tauc gap": {"bar": "missed, with an error in a change of 23%, against a bar of 9% and 39% for predicting no change", "least_change_taken_as_resolved": "26%"}, "mean bond length": {"bar": "missed, with an error in a change of 2.7% among films, against a bar of 2% and 22% for predicting no change", "least_change_taken_as_resolved": "4%"}, "mean coordination number": {"bar": "missed, with an error in a change of 13% (15% among films), against a bar of 10% and 69% for predicting no change", "least_change_taken_as_resolved": "17%"}}}, "atoms_in_the_cell": {"Ca": 10, "O": 64, "Si": 27}, "density_g_per_cm3": 2.603, "youngs_modulus_gpa": 62.717, "mean_coordination": 4.486, "mean_bond_length_angstrom": 1.893, "formation_energy_ev_per_atom": -3.08, "bulk_modulus_gpa": 51.864, "shear_modulus_gpa": 24.151, "failures": [], "structure_from_the_learned_potential": {"cubic_cell_side_angstrom": 11.201, "positions_angstrom": {"Ca": [[5.171, 10.878, 9.873], [8.341, 1.375, 5.767], [5.96, 5.145, 2.142], [4.263, 2.038, 4.47], [0.615, 2.606, 3.766], [5.635, 2.926, 7.465], [11.057, 7.803, 8.476], [2.338, 4.647, 1.554], [2.079, 0.077, 7.346], [8.079, 8.573, 0.505]], "O": [[5.995, 5.507, 6.978], [0.211, 5.409, 8.549], [9.597, 5.419, 4.401], [10.122, 6.666, 6.639], [5.936, 1.035, 5.957], [9.785, 7.96, 4.312], [8.345, 2.087, 10.26], [1.335, 4.458, 6.044], [7.165, 9.698, 9.983], [7.645, 4.163, 5.51], [10.397, 3.052, 9.16], [7.501, 10.364, 5.076], [9.046, 9.338, 8.166], [4.922, 9.873, 0.971], [6.513, 1.3, 0.736], [0.891, 0.497, 3.734], [0.391, 9.147, 2.967], [1.074, 0.687, 10.905], [4.758, 8.463, 10.111], [4.255, 5.05, 0.542], [1.484, 2.588, 1.608], [5.873, 1.684, 9.4], [5.736, 5.864, 9.56], [1.038, 6.928, 4.082], [3.127, 0.156, 5.342], [10.653, 10.981, 1.544], [0.291, 10.062, 8.05], [4.33, 7.367, 7.86], [1.211, 6.632, 0.392], [3.304, 7.884, 0.919], [5.786, 5.573, 4.209], [6.056, 7.383, 1.033], [4.16, 3.893, 9.303], [2.521, 8.73, 5.486], [5.912, 2.935, 2.816], [3.597, 9.632, 3.288], [3.286, 2.045, 10.916], [6.986, 7.686, 8.191], [7.631, 0.891, 3.167], [5.025, 9.609, 5.495], [10.185, 4.236, 6.625], [9.683, 10.798, 3.98], [2.278, 7.884, 9.574], [1.611, 3.781, 10.035], [8.014, 2.683, 7.67], [1.075, 9.298, 0.189], [2.71, 1.926, 8.292], [5.109, 0.505, 2.83], [9.954, 7.443, 10.681], [9.678, 2.716, 4.573], [10.494, 6.798, 2.018], [7.869, 9.498, 2.429], [10.686, 4.902, 11.111], [6.359, 3.776, 10.946], [3.954, 3.604, 6.025], [6.591, 10.231, 7.526], [2.599, 3.865, 3.816], [7.691, 6.85, 5.537], [9.578, 0.779, 8.153], [10.137, 10.448, 10.28], [3.204, 6.109, 5.191], [2.873, 0.246, 1.509], [1.249, 6.832, 6.77], [3.555, 9.955, 8.417]], "Si": [[5.763, 6.625, 8.132], [9.282, 4.075, 5.289], [7.433, 9.218, 8.492], [9.037, 2.232, 8.79], [6.162, 10.629, 5.993], [2.029, 7.191, 5.39], [10.098, 10.529, 8.643], [0.091, 4.256, 9.708], [6.768, 2.215, 10.603], [4.099, 10.639, 2.151], [3.675, 8.447, 8.875], [4.856, 8.265, 0.531], [6.697, 5.536, 5.469], [0.141, 10.644, 0.14], [1.991, 7.995, 11.192], [0.18, 5.397, 6.857], [10.761, 6.467, 0.426], [5.066, 4.669, 10.425], [2.842, 4.509, 5.312], [6.363, 1.497, 2.349], [2.127, 1.449, 0.706], [11.066, 10.695, 3.117], [9.266, 6.782, 5.269], [3.527, 9.882, 4.906], [8.129, 10.549, 3.545], [11.029, 7.691, 3.306], [2.891, 2.857, 9.529]]}}, "structure_relaxed_by_dft": {"cubic_cell_side_angstrom": 11.167, "positions_angstrom": {"Ca": [[5.135, 10.862, 9.853], [8.38, 1.293, 5.788], [5.997, 5.128, 2.12], [4.255, 2.041, 4.45], [0.601, 2.625, 3.743], [5.652, 2.928, 7.417], [11.013, 7.775, 8.448], [2.36, 4.655, 1.582], [2.062, 0.084, 7.309], [8.079, 8.562, 0.498]], "O": [[5.959, 5.496, 6.944], [0.223, 5.391, 8.538], [9.568, 5.395, 4.4], [10.06, 6.637, 6.645], [5.924, 1.04, 5.916], [9.762, 7.945, 4.32], [8.336, 2.075, 10.23], [1.331, 4.435, 6.034], [7.134, 9.679, 9.965], [7.595, 4.161, 5.487], [10.395, 3.025, 9.134], [7.474, 10.313, 5.066], [9.003, 9.317, 8.127], [4.928, 9.833, 0.973], [6.481, 1.286, 0.721], [0.891, 0.52, 3.726], [0.394, 9.126, 2.959], [1.06, 0.699, 10.867], [4.736, 8.441, 10.073], [4.26, 5.04, 0.548], [1.51, 2.591, 1.602], [5.865, 1.68, 9.347], [5.723, 5.863, 9.528], [1.039, 6.893, 4.053], [3.122, 0.167, 5.316], [10.602, 10.955, 1.546], [0.293, 10.019, 8.014], [4.285, 7.342, 7.822], [1.205, 6.606, 0.421], [3.307, 7.851, 0.922], [5.73, 5.567, 4.173], [6.071, 7.348, 1.011], [4.159, 3.885, 9.267], [2.486, 8.716, 5.479], [5.899, 2.93, 2.799], [3.583, 9.581, 3.277], [3.304, 2.013, 10.867], [6.946, 7.679, 8.143], [7.616, 0.869, 3.14], [5.0, 9.565, 5.489], [10.144, 4.214, 6.619], [9.657, 10.758, 3.995], [2.257, 7.85, 9.554], [1.626, 3.766, 10.03], [8.005, 2.682, 7.636], [1.065, 9.272, 0.201], [2.688, 1.927, 8.25], [5.087, 0.502, 2.823], [9.934, 7.426, 10.631], [9.633, 2.686, 4.58], [10.427, 6.785, 2.016], [7.855, 9.43, 2.435], [10.641, 4.88, 11.083], [6.36, 3.769, 10.904], [3.956, 3.594, 6.015], [6.557, 10.23, 7.513], [2.591, 3.862, 3.809], [7.644, 6.843, 5.496], [9.553, 0.777, 8.108], [10.096, 10.416, 10.242], [3.198, 6.098, 5.195], [2.856, 0.218, 1.489], [1.22, 6.816, 6.746], [3.525, 9.936, 8.392]], "Si": [[5.727, 6.614, 8.096], [9.231, 4.051, 5.29], [7.393, 9.202, 8.468], [9.027, 2.23, 8.761], [6.132, 10.598, 5.973], [2.014, 7.172, 5.373], [10.065, 10.492, 8.606], [0.107, 4.236, 9.691], [6.754, 2.204, 10.559], [4.086, 10.593, 2.144], [3.644, 8.422, 8.845], [4.86, 8.23, 0.525], [6.646, 5.533, 5.433], [0.132, 10.618, 0.141], [1.984, 7.969, 0.006], [0.175, 5.374, 6.846], [10.72, 6.444, 0.429], [5.064, 4.662, 10.388], [2.84, 4.498, 5.307], [6.345, 1.484, 2.336], [2.133, 1.442, 0.697], [11.033, 10.673, 3.116], [9.224, 6.765, 5.264], [3.507, 9.848, 4.889], [8.106, 10.496, 3.539], [10.991, 7.672, 3.299], [2.898, 2.846, 9.494]]}}, "run_times": ["melt and quench on the learned potential PET-MAD-S 1.6 (with VASP's single points, to correct its pressure), 6 runs (99 to 101 atoms): 3,902 to 8,091 s each on 4 vCPUs (AMD EPYC, Intel Xeon).", "r²SCAN+rVV10 relaxation in VASP, 6 runs (99 to 101 atoms): 287 to 1,727 s each on 16 vCPUs (AMD EPYC, Intel Xeon).", "r²SCAN response to a field in VASP, 4 runs (99 to 101 atoms): 1,372 to 2,010 s each on 16 vCPUs (AMD EPYC).", "r²SCAN+rVV10 force constants in VASP, 4 runs (99 to 101 atoms): 505 to 826 s each on 16 vCPUs (AMD EPYC).", "r²SCAN+rVV10 elastic constants in VASP, 6 runs (99 to 101 atoms): 787 to 1,549 s each on 16 vCPUs (AMD EPYC, Intel Xeon).", "HSE06 levels in VASP, 4 runs (99 to 101 atoms): 225 to 303 s each on 16 vCPUs (AMD EPYC, Intel Xeon).", "r²SCAN optical spectrum in VASP, 4 runs (99 to 101 atoms): 447 to 1,911 s each on 16 vCPUs (AMD EPYC, Intel Xeon).", "r²SCAN response to a field in VASP (again, by damped steps, as the Born charges had missed their sum rule), 2 runs (99 to 101 atoms): 1,971 to 1,992 s each on 16 vCPUs (AMD EPYC)."]}